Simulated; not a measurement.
{"formula": "Nb2Ru5AlSi2", "space_group": "P4/mbm", "property": "relaxed structure and formation energy", "method": {"name": "r²SCAN", "program": "dft", "known_error": "On alloys and other crystals with few anions or none in our tests, it missed measured formation enthalpies by 0.05 eV per atom and volumes by 1.5% on average. Its competing phases and elements may have used any of our builds. Put on one zero, their energies agreed within 0.13 meV per atom in nine of ten, but about one magnetic run in fifty ended in another state."}, "notes": ["A learned potential took the relaxation's first steps, and DFT finished it. No distortion of lower symmetry was looked for, except any that an order of spins or orbitals brings, so the crystal may be unstable against one.", "The hull is built from a list of measured and predicted phases of these elements, in the same method. Most of those were relaxed by a learned potential and then loosely by DFT, which in a few left the potential's cell as it was.", "In our tests the cohesive energies of 22 transition metals missed by 0.4 eV per atom on average, and a compound carries its elements' errors in proportion.", "The states at the Fermi level are averaged over about 0.1 eV.", "A label such as Ru1 counts that element's sites, in the structure's order.", "The formation energy is relative to bcc Nb, hcp Ru, fcc Al and diamond Si.", "Our list of phases has no other structure of this formula, so none was compared."], "values": {"formation_energy_eV_per_atom": -0.579, "energy_above_hull_meV_per_atom": 83, "cohesive_energy_eV_per_atom": 6.31, "band_gap_eV": 0.0, "states_at_fermi_level_per_eV_per_atom": 0.27, "unenhanced_sommerfeld_coefficient_mJ_per_K2_per_mol_of_atoms": 0.63, "density_g_per_cm3": 9.0, "volume_Å3_per_atom": 14.28, "magnetic_order": "none", "dimensions_of_bonding": 3, "is_polar": false, "nearest_neighbours_Å": {"Ru–Si": 2.3, "Ru–Al": 2.58, "Nb–Si": 2.68}, "neighbours": {"Nb": "3 Si (1 at 2.68 and 2 at 2.96 Å), 10 Ru (2 at 2.83, 4 at 2.97 and 4 at 3.00 Å) and 2 Nb at 3.08 Å", "Ru1": "4 Si at 2.34 Å, 4 Nb at 2.83 Å and 6 Ru (4 at 2.91 and 2 at 3.08 Å)", "Ru2": "2 Si at 2.30 Å (84° apart), 2 Al at 2.58 Å, 6 Ru at 2.91 to 3.14 Å and 4 Nb (2 at 2.97 and 2 at 3.00 Å)", "Al": "8 Ru at 2.58 Å [cube]", "Si": "6 Ru (4 at 2.30 and 2 at 2.34 Å) and 3 Nb (1 at 2.68 and 2 at 2.96 Å)"}, "shortest_distances_of_other_pairs_Å": {"Al–Al": 3.08, "Si–Si": 3.08, "Nb–Al": 3.56, "Al–Si": 3.78}, "lowest_mixture_of_other_formulas": [{"formula": "Ru2NbAl", "space_group": "Fm-3m", "share_of_atoms": 0.4, "formation_energy_eV_per_atom": -0.749, "structure_is_from": "the Materials Project"}, {"formula": "RuSi", "space_group": "P2_13", "share_of_atoms": 0.25, "formation_energy_eV_per_atom": -0.66, "structure_is_from": "the Materials Project"}, {"formula": "Nb2Ru5Si", "space_group": "Pbam", "share_of_atoms": 0.2, "formation_energy_eV_per_atom": -0.443, "structure_is_by_analogy": true}, {"formula": "NbRuSi", "space_group": "Pnma", "share_of_atoms": 0.15, "formation_energy_eV_per_atom": -0.732, "structure_is_by_analogy": true}], "energy_above_that_mixture_meV_per_atom": 83}, "structure": {"cell": {"a": 9.635, "c": 3.078}, "sites": [["Nb", "4g", 0.1744, 0.6744, 0], ["Ru", "2c", 0, 0.5, 0.5], ["Ru", "8j", 0.0642, 0.2054, 0.5], ["Al", "2a", 0, 0, 0], ["Si", "4g", 0.3708, 0.8708, 0]], "relaxed_in": "r²SCAN", "before_relaxation": {"source": "a calculated one from the Alexandria database", "space_group": "P4/mbm", "cell": {"a": 9.704, "c": 3.094}, "sites": [["Nb", "4g", 0.1745, 0.6745, 0], ["Ru", "2c", 0, 0.5, 0.5], ["Ru", "8j", 0.0629, 0.2047, 0.5], ["Al", "2a", 0, 0, 0], ["Si", "4g", 0.3706, 0.8706, 0]]}}, "notes_on_the_results": {"notes": ["No lower state came from starting with parallel or opposed spins.", "Its electrons could fill whole bands, but these overlap the next by at least 1.41 eV."]}, "run_times": {"relaxation_and_ground_state": ["The learned potential PET-MAD, first guess at the structure, which DFT may not use (20 atoms): 13 s on 4 vCPUs (Intel Xeon).", "r²SCAN single point, 5 runs (20 atoms): from 20 s (108 k-points, light settings) to 44 s (108 k-points, spin-polarised, light settings) on 4 vCPUs (Intel Xeon), summing to 2.7 min.", "r²SCAN single point, 6 runs: from 6 s (20 atoms, 324 k-points) to 28 s (40 atoms, 54 k-points, spin-polarised, light settings) on 16 vCPUs, summing to 1.9 min.", "r²SCAN relaxation (20 atoms, 126 k-points, 5 steps): 13 s on 16 vCPUs (Intel Xeon).", "r²SCAN single point with band energies (20 atoms, 144 k-points, bands at 108 k-points): 22 s on 16 vCPUs (Intel Xeon).", "Together these used 51 vCPU-minutes."]}}